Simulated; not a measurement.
{"formula": "Sr2EuSbBr3", "space_group": "P4/mmm", "property": "effective masses", "method": {"name": "r²SCAN+rVV10 without spin–orbit coupling or phonons, as the bare bands' conductivity masses, averaged over each edge's carriers at 300 K", "program": "The DFT code and BoltzTraP2 26.3.1", "known_error": "We have no test on magnets or on bands as narrow as its holes', whose masses depend strongly on the functional, and whose real carriers often hop as small polarons."}, "notes": ["A carrier's mass is the harmonic mean over directions.", "The distance to the next band is the least at one k-point, among the states within 0.1 eV of the edge.", "Spin–orbit coupling on its heavy atoms can change the masses markedly.", "The moments are held in their order, which a real crystal may have lost at 300 K. Another order, even of nearly the same energy, can halve or double a heavy mass.", "r²SCAN+rVV10 puts europium's filled 4f states too high, so the holes here may be theirs where a real crystal's aren't.", "The remaining notes are on the crystal's structure and ground state.", "r²SCAN can make the volume of a compound of divalent Eu 5% too small.", "r²SCAN puts europium's filled 4f states too high, so the real gap may be much wider than r²SCAN's.", "With spin–orbit coupling a gap in r²SCAN+rVV10 is usually too narrow, so it needn't be nearer the real one than the gap without.", "r²SCAN+rVV10 can choose the wrong magnetic order, or give one to a crystal that really has none."], "caution": "Some of these results are doubtful; see the notes after them.", "values": {"electron_mass_mₑ": 0.43, "electron_masses_by_direction_mₑ": {"in the ab plane": 0.6, "along c": 0.28}, "electron_density_of_states_mass_mₑ": 0.89, "effective_density_of_conduction_states_at_300_K_per_cm3": 2.1e+19, "distance_to_the_next_conduction_band_of_its_spin_eV": 0.0, "hole_mass_mₑ": 18, "hole_masses_by_direction_mₑ": {"in the ab plane": 19, "along c": 17}, "hole_density_of_states_mass_mₑ": 7.0, "effective_density_of_valence_states_at_300_K_per_cm3": 4.6e+20, "distance_to_the_next_valence_band_of_its_spin_eV": 0.0}, "structure": {"cell": {"a": 6.363, "c": 6.333}, "sites": [["Sr", "2e", 0, 0.5, 0.5], ["Eu", "1a", 0, 0, 0], ["Sb", "1b", 0, 0, 0.5], ["Br", "1d", 0.5, 0.5, 0.5], ["Br", "2f", 0, 0.5, 0]], "relaxed_in": "r²SCAN+rVV10", "starting_structure": "a calculated one from the Open Quantum Materials Database"}, "ground_state": {"method": "r²SCAN+rVV10", "program": "dft", "energy_above_hull_meV_per_atom": 42, "magnetic_order": "antiferromagnetic"}, "notes_on_the_results": {"notes": ["Two bands of one spin meet at the conduction bottom, to within 5 meV.", "The gap of these bands, 0.61 eV, is well under HSE06's, 1.82, so a light band's mass is probably too light.", "The magnetic cell is twice as large as the crystal's primitive cell. That folds the bands, so the next band can be the same one, brought from another wavevector."]}, "run_times": {"this_property": ["r²SCAN+rVV10 single point with band energies, 6 runs (14 atoms, 72 k-points, spin-polarised): from 17 s (bands at 18 k-points) to 1.7 min (bands at 320 k-points) on 16 vCPUs (Intel Xeon), summing to 6.5 min.", "BoltzTraP2, band interpolation and Boltzmann transport (14 atoms, 22 bands, 359 irreducible k-points): 10 s on 4 vCPUs (AMD EPYC).", "Together these used 1.7 vCPU-hours."]}}